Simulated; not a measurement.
{"formula": "Cs2VF6", "space_group": "Immm", "property": "electric field gradients and quadrupole couplings", "method": {"name": "r²SCAN+U (U = 1 eV on V)", "program": "dft", "known_error": "In our tests on 74 crystals, none a known magnet or with a U, 83 quadrupole couplings lay typically 10% from the measured ones, but small ones can be far off, and in four salts with nearly degenerate d orbitals Fe's Mössbauer splittings were mostly 1.6 to 3 times too large."}, "notes": ["The gradients are for atoms at rest. Vzz is the tensor's principal value of largest size. A coupling is the size of eQVzz/h, for the isotope's tabulated quadrupole moment Q (Stone, IAEA, INDC(NDS)-0833, 2021). A site's number counts its element's sites in the structure's order.", "The gradients are those of the magnetic state, whose order, uneven filling of the orbitals or slight distortion can give a site a gradient or an asymmetry that the structure's symmetry forbids. Where it makes a site's atoms differ, the largest is given. An NQR line leaves out the hyperfine field of that order, which would split it.", "The remaining notes are on the crystal's structure and ground state.", "In our tests on five chlorides and bromides, the gap in r²SCAN with a U was up to 1.5 eV too narrow. We have tested no fluoride, whose gap may be several eV too narrow.", "r²SCAN+U can choose the wrong magnetic order, or give one to a crystal that really has none.", "A U can give moments to a compound with one d electron that really has none, as it does the metal SrVO₃, and VO₂, whose ions really pair.", "With a U, an order of the d orbitals can distort a crystal far more than it really does."], "caution": "The crystal's structure or ground state is in some doubt; see the notes after the results.", "values": {"sites": {"Cs": {"Vzz_1e21_V_per_m2": -0.85, "asymmetry": 0.34, "isotope": "133Cs", "quadrupole_coupling_size_MHz": 0.07, "highest_NQR_line_MHz": 0.015}, "V": {"Vzz_1e21_V_per_m2": 11.2, "asymmetry": 0.14, "Vzz_axis": "along b", "isotope": "51V", "quadrupole_coupling_size_MHz": 14.1, "highest_NQR_line_MHz": 3.01}, "F1": {"Vzz_1e21_V_per_m2": 6.72, "asymmetry": 0.66}, "F2": {"Vzz_1e21_V_per_m2": 6.04, "asymmetry": 0.35}}}, "structure": {"cell": {"a": 6.29, "b": 6.319, "c": 9.144}, "sites": [["Cs", "4i", 0, 0, 0.2495], ["V", "2b", 0, 0.5, 0.5], ["F", "4j", 0.5, 0, 0.2045], ["F", "8n", 0.2962, 0.2089, 0]], "relaxed_in": "r²SCAN+U (U = 1 eV on V)", "starting_structure": "a calculated one from the Materials Cloud three-dimensional crystals database, as copied in the data set Massive Atomic Diversity"}, "ground_state": {"method": "r²SCAN+U", "program": "dft", "energy_above_hull_meV_per_atom": 0, "magnetic_order": "ferromagnetic", "kind_of_order_is_decided_in_this_method": false}, "notes_on_the_results": {"notes": ["By Löwdin's projections, V's d orbitals hold 2.93 electrons, and dxy + dx²−y² − (dxz + dyz)/2 − dz² is +0.69, with z along the axis of Vzz. These counts move charge from anions to cations, so they compare only between sites with like neighbours, and to about 0.03 electron. A positive imbalance makes Vzz more positive, but uneven p orbitals, which aren't counted, often outweigh it.", "The remaining notes are on the crystal's structure and ground state.", "The crystal's structure is within 0.1 Å of space group I4/mmm.", "The crystal's relaxation began in space group Fm-3m with 9 atoms in the primitive cell, and didn't keep that symmetry.", "The magnetic order is undecided, since the lowest states are too close to rank with confidence.", "The gap depends on the order: in r²SCAN+U and on the same k-points, another state, with opposed spins and no net moment, has a gap that is 0.08 eV wider.", "The electrons with a U may settle in several states, and this is the lowest that a search found in this cell."]}, "run_times": {"this_property": ["r²SCAN+U single point with electric field gradients (9 atoms, 6×6×6 k-mesh, spin-polarised): 30 s on 4 vCPUs (AMD EPYC).", "r²SCAN+U single point (9 atoms, 6×6×6 k-mesh, spin-polarised): 78 s on 4 vCPUs (Intel Xeon).", "Together these used 7.2 vCPU-minutes."]}}